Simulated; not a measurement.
{"formula": "ZrNi2P2", "space_group": "I4/mmm", "property": "surface energy and work function", "of": {"face": "(1 0 1)", "terminations": ["Ni, with P at 0.45 Å beneath it as cut", "Zr, with Ni at 0.86 Å beneath it as cut"]}, "method": {"name": "r²SCAN on a slab", "program": "dft", "known_error": "In our r²SCAN tests, work functions were 0.2 eV too low on average and up to 0.7 (37 faces of 16 crystals), and five elements' mean surface energies within 21% of measurement; compounds' are untested."}, "notes": ["The slab has no spin, so any moment that Ni would take up at the face is left out.", "The surface stress is rough: in our test on one face of a metal, it went from 0.8 to 1.9 N/m with the mesh and the thickness.", "The slab's two sides differ, so its energy and stress are their means, and any pair of numbers is in the order of the terminations.", "The slab is bare and stoichiometric. A learned potential (PET-OMat) chose its cut and starting positions, from which r²SCAN relaxed it, with its middle held. A reconstruction may have been missed, and no other thickness was tried.", "The remaining notes are on the crystal's structure and ground state.", "A real form can lie above another if it is made at high pressure or temperature. DFT can also misrank two forms, as r²SCAN puts rutile above anatase, and hcp Co above bcc."], "caution": "Some of these results are doubtful; see the notes after them.", "structure": {"cell": {"a": 3.695, "c": 9.447}, "sites": [["Zr", "2a", 0, 0, 0], ["Ni", "4d", 0, 0.5, 0.25], ["P", "4e", 0, 0, 0.3813]], "relaxed_in": "r²SCAN", "starting_structure": "a calculated one from the Materials Project", "slab": {"atoms": 25, "thickness_A": 17.2, "surface_cell": {"a": 3.69, "b": 5.4, "gamma": 110.0}}}, "values": {"mean_surface_energy_J_per_m2": 1.24, "work_function_eV": [4.61, 3.57], "mean_tensile_surface_stress_averaged_over_directions_N_per_m": 1.2, "outer_atoms_move_out_from_slab_middle_A": [{"Ni": -0.33}, {"Zr": -0.44}]}, "ground_state": {"method": "r²SCAN", "program": "dft", "energy_above_hull_meV_per_atom": 101, "magnetic_order": "none"}, "notes_on_the_results": {"notes": ["Relaxing moves P atoms by up to 1.3 Å, so the values are of a face that has rearranged, and may no longer end as it was cut.", "The cut breaks 21.3 Zr–Ni (3.00 Å), 21.3 Zr–P (2.84 Å), 10.7 Ni–Ni (2.61 Å), 10.7 Ni–P (2.23 Å) and 5.3 Zr–Zr (3.69 Å) bonds per nm², for the two new faces together.", "Another cut of this face gives 1.3 J/m².", "The remaining notes are on the crystal's structure and ground state.", "Another structure of this formula, one from Alexandria in space group P-3m1, lies 92 meV per atom below the crystal."]}, "run_times": {"this_property": ["The learned potential PET-OMat, first guess at the structure, which DFT may not use (5 atoms): 10 s on 4 vCPUs (AMD EPYC).", "The learned potential PET-OMat, screening and relaxations of candidate slabs, 3 runs (at most 112 atoms): from 33 s (1 face) to 2.7 min (12 faces) on 16 vCPUs (AMD EPYC), summing to 4.3 min.", "r²SCAN relaxation in a fixed cell, 4 runs (cell with vacuum): from 29 s (25 atoms, 100 k-points, 5 steps) to 56 s (25 atoms, 100 k-points, 8 steps) on 16 vCPUs (AMD EPYC), summing to 2.9 min.", "r²SCAN single point, 5 runs: from 29 s (10 atoms, 1,680 k-points) to 59 s (25 atoms, 225 k-points, cell with vacuum) on 16 vCPUs (AMD EPYC), summing to 3.7 min.", "r²SCAN single point, 2 runs (5 atoms): 38 s (4,275 k-points) and 58 s (3,360 k-points) on 4 vCPUs (AMD EPYC).", "Together these used 3.0 vCPU-hours.", "These runs were for 4 cuts of its faces together."]}}